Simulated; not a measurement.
{"material": "amorphous Zr₅₅Si₃₆Ta₉ oxide", "nominal_atomic_percent": {"O": 67.16, "Si": 11.82, "Ta": 2.96, "Zr": 18.06}, "how_its_cells_were_made": "The learned potential PET-MAD-S 1.6 cooled 6 melts of about 99 atoms (starting temperature 3700 to 4200 K) at 81 to 92 K/ps, with its pressure corrected to DFT's, to 45% of their starting temperature, and then to 300 K in a few ps. VASP, in r²SCAN+rVV10 without spin, then relaxed each glass's atoms and volume at 0 K. Springs kept the hot anions from pairing. So fast a quench leaves more disorder than a real glass has, and the composition may really crystallise or unmix.", "cell": "Number 3 of 6. One cell's values scatter about the glass's.", "atoms_in_the_cell": {"O": 65, "Si": 12, "Ta": 2, "Zr": 18}, "structure": {"method": "A learned potential's quench, last relaxed in r²SCAN+rVV10 by our DFT code.", "cubic_cell_side_angstrom": 10.948, "positions_angstrom": {"O": [[1.66, 3.44, 9.44], [7.2, 2.04, 6.54], [6.79, 5.53, 9.36], [3.92, 7.27, 8.79], [3.9, 6.04, 6.18], [3.84, 9.23, 6.8], [6.73, 10.16, 5.99], [6.28, 8.88, 9.97], [7.51, 6.27, 4.59], [8.4, 6.02, 6.93], [8.04, 3.88, 0.14], [7.8, 10.9, 10.68], [2.37, 9.83, 1.38], [3.55, 9.92, 10.06], [8.71, 8.51, 4.47], [10.19, 2.53, 10.23], [1.62, 5.47, 4.73], [6.1, 7.62, 7.49], [6.14, 4.8, 6.47], [1.43, 6.96, 2.34], [3.99, 4.34, 8.85], [1.92, 4.77, 7.32], [1.04, 2.48, 5.62], [0.68, 10.46, 3.18], [4.93, 9.1, 1.29], [3.05, 2.26, 7.51], [9.99, 5.85, 2.66], [1.62, 2.2, 0.55], [4.9, 4.22, 0.49], [4.81, 5.24, 3.2], [2.54, 5.96, 10.52], [10.62, 9.83, 6.8], [9.89, 1.04, 5.0], [10.86, 6.29, 9.28], [7.48, 8.52, 1.48], [10.21, 9.56, 9.65], [4.94, 0.01, 3.42], [1.66, 7.17, 6.81], [3.23, 8.6, 3.96], [7.68, 2.11, 9.26], [0.02, 2.85, 3.3], [2.43, 10.77, 5.4], [9.53, 3.63, 5.44], [4.96, 2.62, 2.65], [10.08, 8.31, 1.78], [1.1, 0.85, 9.23], [8.81, 8.29, 7.87], [7.24, 5.62, 2.08], [0.6, 8.59, 4.64], [5.68, 6.82, 0.41], [8.98, 4.16, 8.56], [4.24, 0.7, 0.99], [2.72, 1.39, 3.1], [8.66, 10.95, 8.12], [3.75, 3.44, 4.79], [5.76, 8.0, 4.88], [0.71, 4.78, 0.96], [2.7, 4.09, 2.37], [9.01, 10.78, 2.71], [8.87, 6.61, 10.92], [10.94, 0.11, 0.72], [1.15, 8.05, 10.74], [6.15, 0.22, 8.32], [4.85, 0.81, 6.02], [1.66, 9.09, 8.46]], "Si": [[7.55, 0.5, 9.2], [3.85, 10.1, 0.7], [2.28, 5.83, 6.13], [0.8, 2.16, 10.07], [9.66, 9.68, 8.12], [8.75, 3.16, 9.85], [6.16, 8.34, 0.53], [4.05, 3.82, 3.26], [6.34, 0.67, 6.67], [2.7, 3.65, 8.18], [4.27, 1.16, 2.55], [10.55, 2.49, 4.92]], "Ta": [[6.54, 5.11, 0.43], [1.67, 8.68, 3.03]], "Zr": [[5.24, 5.81, 8.1], [1.8, 7.09, 9.01], [8.42, 7.06, 2.81], [1.23, 10.03, 10.25], [4.74, 9.78, 5.03], [10.83, 6.65, 0.59], [0.88, 1.25, 2.23], [0.77, 4.93, 2.99], [1.67, 9.23, 6.41], [9.13, 9.98, 0.96], [8.02, 3.94, 6.69], [8.89, 6.37, 8.9], [2.81, 4.25, 0.26], [7.63, 7.82, 6.06], [5.49, 5.99, 4.83], [4.86, 9.02, 8.54], [2.92, 1.76, 5.61], [9.95, 10.12, 4.35]]}}, "density": {"method": "The volume that VASP's r²SCAN+rVV10 gave after the learned potential's quench.", "known_error": "It was 4% from the measured density (root mean square) in 45 oxide glasses and dense films.", "g_per_cm3": 4.28}, "thermal_conductivity": {"method": "Calculated by the harmonic theory of Allen and Feldman, in r²SCAN+rVV10 without spin, by our plane-wave PAW DFT code. That relaxed the cell's atoms again at its volume, to 0.003 eV/Å, and found its force constants by perturbation theory, at 500 eV and Γ. They were interpolated to 4×4×4 wavevectors, with the long-ranged forces of the Born charges. A mode's diffusivity sums its couplings to the others by the heat flux, and we gave that sum's delta function a Gaussian's standard deviation of 1.3 meV, which is four spacings of the lower half of the modes. The modes have Bose–Einstein statistics, and the structure is frozen at every temperature. Anharmonicity, the long free paths of sound waves, any electrons' heat and a film's interfaces are left out.", "known_error": "It usually reads low, and it failed its check on films. For about 55 bulk oxide glasses at room temperature, it gave a median 0.8 of the measured value, and 0.65 to 1.1 for eight in ten. About a quarter of those were measured as diffusivities, which we multiplied by our own heat capacities. For 19 oxide and nitride films the median was 0.8 too, but that range was 0.5 to 1.6, and it predicted the changes between one laboratory's films no better than assuming none. In–Zn and In–Ga–Zn oxides read 0.45 to 0.75, and no oxide of Hf or Zr could be checked. Other temperatures are nearly unchecked, and the cold values can be much lower still, as Si₃N₄'s was at 100 K.", "at_300_k_w_per_m_k": 0.798, "along_x_y_and_z_at_300_k_w_per_m_k": [0.761, 0.813, 0.82], "by_temperature_w_per_m_k": {"100 K": 0.389, "150 K": 0.545, "200 K": 0.657, "250 K": 0.739, "300 K": 0.798, "400 K": 0.876, "500 K": 0.921, "600 K": 0.95}}, "dielectric_response": {"method": "Perturbation theory in r²SCAN+rVV10 by our DFT code, on a shifted 2×2×2 mesh, with the ions' part from the harmonic modes at Γ. One soft mode can dominate that part in a cell.", "known_error": "These weren't themselves checked against measurements. In 356 oxide cells both constants were a median 2% above those of a method in VASP, whose static constant erred by about 25% against measured oxides. That one was 1.6 to 1.8 times too high for five of nine films with much La or Zr, and only 0.4 to 0.6 of the four highest measured constants, those of Nb₂O₅, SrTa₂O₆, LaLuO₃ and a bismuth borate.", "electronic_dielectric_constant": 3.53, "static_dielectric_constant": 13.5, "mean_born_charges_e": {"O": -2.19, "Si": 3.59, "Ta": 5.2, "Zr": 4.94}}, "run_times": ["r²SCAN+rVV10 relaxation, perturbation theory with a field and Allen–Feldman sums in our DFT code (97 atoms): 459 s on 16 vCPUs (AMD EPYC)."]}